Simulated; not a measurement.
{"formula": "Pb5Ga3F19", "space_group": "I4cm", "property": "effective masses", "method": {"name": "r²SCAN without spin–orbit coupling or phonons, as the bare bands' conductivity masses, averaged over each edge's carriers at 300 K", "program": "The DFT code and BoltzTraP2 26.3.1"}, "notes": ["A carrier's mass is the harmonic mean over directions.", "The distance to the next band is the least at one k-point, among the states within 0.1 eV of the edge.", "Spin–orbit coupling on its heavy atoms can change the masses markedly.", "Values are capped at 50 mₑ. A heavier mass is only rough, and the interpolation's noise can make it far too light.", "Coordinates of k are in the reciprocal axes of the conventional cell.", "The remaining notes are on the crystal's structure and ground state.", "Without spin–orbit coupling, the gap in r²SCAN of a halide of Tl or Pb is typically about 10% too narrow.", "With spin–orbit coupling a gap in r²SCAN is usually too narrow, so it needn't be nearer the real one than the gap without."], "caution": "Some of these results are doubtful; see the notes after them.", "structure": {"cell": {"a": 14.256, "c": 7.688}, "sites": [["Pb", "4b", 0.5, 0, 0], ["Pb", "16d", 0.0742, 0.2237, 0.1002], ["Ga", "4a", 0, 0, 0.4361], ["Ga", "8c", 0.1601, 0.6601, 0.1503], ["F", "4a", 0, 0, 0.1902], ["F", "8c", 0.0748, 0.5748, 0.2502], ["F", "8c", 0.1185, 0.6185, 0.6112], ["F", "8c", 0.2459, 0.7459, 0.0623], ["F", "16d", 0.054, 0.1195, 0.4466], ["F", "16d", 0.0612, 0.3101, 0.4907], ["F", "16d", 0.1099, 0.2453, 0.7996]], "relaxed_in": "r²SCAN", "starting_structure": "a calculated one from the Materials Project"}, "values": {"electron_mass_mₑ": 1.4, "electron_masses_by_direction_mₑ": {"in the ab plane": 1.6, "along c": 1.1}, "electron_density_of_states_mass_mₑ": 2.1, "effective_density_of_conduction_states_at_300_K_per_cm3": 7.6e+19, "conduction_bottom_at": "near k = (0, 0, 0.42)", "distance_to_the_next_conduction_band_eV": 0.03, "hole_mass_mₑ": 8.6, "hole_masses_by_direction_mₑ": {"in the ab plane": "over 50", "along c": 2.9}, "hole_density_of_states_mass_mₑ": 8.8, "effective_density_of_valence_states_at_300_K_per_cm3": 6.6e+20, "valence_top_at": "zone-boundary point k = (0.5, 0.5, 0)", "distance_to_the_next_valence_band_eV": 0.12}, "ground_state": {"method": "r²SCAN", "program": "dft", "energy_above_hull_meV_per_atom": 0, "magnetic_order": "none"}, "notes_on_the_results": {"notes": ["Holes, whose edge lies at the zone-boundary point k = (0.5, 0.5, 0): 630 mₑ in the ab plane and 2.90 along c, with a harmonic mean of 8.62. Their density-of-states mass, with all bands and valleys, is 8.84 mₑ. At the edge's own wavevector, the next band lies 0.26 eV lower. Among the states within 0.1 eV of the edge, that vertical distance falls to about 0.12 eV.", "The remaining notes are on the crystal's structure and ground state.", "The ground state's band edges weren't searched for again with spin–orbit coupling, so its gap with that may be too wide."], "on_the_method": {"known_error": "We have no test on bands as narrow as its holes', whose masses depend strongly on the functional, and whose real carriers often hop as small polarons."}}, "run_times": {"this_property": ["r²SCAN single point with band energies, 7 runs (54 atoms, 3×3×3 k-mesh): from 15 s (bands at 2 k-points) to 11 min (bands at 320 k-points) on 16 vCPUs, summing to 28 min.", "BoltzTraP2, band interpolation and Boltzmann transport (54 atoms, 7 bands, 264 irreducible k-points): 5 s on 4 vCPUs (Intel Xeon).", "Together these used 7.5 vCPU-hours."]}}